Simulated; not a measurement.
{"formula": "BiSb7Te12", "space_group": "C2/m", "property": "point defect", "of": {"defect": "Sb vacancy", "site": ["Sb", "8j", 0.146, 0.375, 0.1919]}, "method": {"name": "r²SCAN+rVV10 supercell at one k-point, searched from several starting structures in PBEsol, corrected for its size, and set against HSE06's band edges", "program": "VASP 6.6.1, with our DFT code for the band edges and the permittivity, and pydefect 0.10.1 for the correction", "known_error": "This sort of defect wasn't checked systematically, but donors' levels deeper than 0.1 eV were 0.4 eV from measured ones on average, and anion vacancies' 0.6 eV; formation energies were 0.5 eV off for Schottky and Frenkel pairs, nearly all in halides, and a like calculation of neutral oxygen vacancies was 0.8 eV off."}, "notes": ["At a charge of −1 or above, the vacancy's holes can bond the anions around it in many ways. So further starting structures brought those anions together, or moved one towards the empty site. The most promising new structures, if any, were also relaxed in r²SCAN+rVV10, and count where it finds them clearly lower. A still lower one isn't ruled out.", "Only the nearest neighbours are listed, so longer bonds may be left out.", "The remaining notes are on the crystal's structure and ground state.", "The ground state's band edges weren't searched for again with spin–orbit coupling, so its gap with that may be too wide. The ground state's two gaps alone don't show whether spin–orbit coupling has inverted the bands.", "Without spin–orbit coupling, the gap in r²SCAN+rVV10 of a compound of Pb, Bi or Po can be far wider than the real one, as it is in PbTe and Bi₂Te₃.", "With spin–orbit coupling a gap in r²SCAN+rVV10 is usually too narrow, unless the bands are inverted, so it needn't be nearer the real one than the gap without."], "structure": {"cell": {"a": 14.898, "b": 17.192, "c": 11.474, "beta": 115.62}, "sites": [["Bi", "4i", 0.1035, 0, 0.8066], ["Sb", "4i", 0.3949, 0, 0.1879], ["Sb", "8j", 0.1004, 0.2498, 0.8055], ["Sb", "8j", 0.146, 0.375, 0.1919], ["Sb", "8j", 0.1477, 0.1257, 0.1908], ["Te", "2a", 0, 0, 0], ["Te", "2b", 0, 0.5, 0], ["Te", "4g", 0, 0.2499, 0], ["Te", "4i", 0.2198, 0, 0.6411], ["Te", "4i", 0.2852, 0, 0.3531], ["Te", "8j", 0.0341, 0.3754, 0.3547], ["Te", "8j", 0.0393, 0.1284, 0.3591], ["Te", "8j", 0.215, 0.2503, 0.6455], ["Te", "8j", 0.2491, 0.3741, -0.0004]], "relaxed_in": "r²SCAN+rVV10", "starting_structure": "an ordered model of a disordered alloy, made by putting other elements into a structure from the Materials Project or the Crystallography Open Database and relaxing it with the learned potential PET-OMat"}, "values": {"host_band_gap_eV": 0.48, "stable_charges": [0, -1, -2, -3], "transition_levels": [{"charges": "0/-1", "above_valence_band_eV": 0.0, "below_conduction_band_eV": 0.48, "kind": "shallow acceptor"}, {"charges": "-1/-2", "above_valence_band_eV": 0.0, "below_conduction_band_eV": 0.48, "kind": "shallow acceptor"}, {"charges": "-2/-3", "above_valence_band_eV": 0.01, "below_conduction_band_eV": 0.47, "kind": "shallow acceptor"}], "formation_energy_with_fermi_level_at_valence_band_top_eV": {"+1": 1.11, "0": 0.65, "-1": 0.65, "-2": 0.65, "-3": 0.66}, "formation_energy_with_fermi_level_in_mid_gap_eV": -0.06, "growth_for_these_energies": {"favours_the_defect": "most", "chemical_potentials_from_elements_at_0_K_eV": {"Sb": -0.34}, "in_equilibrium_with": ["elemental Te", "solid BiSb₃Te₆ from the Materials Project"]}, "opposite_growth": {"chemical_potentials_from_elements_at_0_K_eV": {"Sb": 0.0}, "in_equilibrium_with": ["elemental Sb"], "adds_to_formation_energy_eV": 0.34}}, "ground_state": {"method": "r²SCAN+rVV10", "program": "our DFT code", "energy_above_hull_meV_per_atom": 0, "magnetic_order": "none"}, "notes_on_the_results": {"notes": ["Charges from +1 to −3 were calculated, in a supercell of 80 atoms whose images lie 13.7 Å apart. There, at one mean-value k-point, away from Γ, VASP relaxed 44 defect structures with PBEsol, and then, with r²SCAN+rVV10, the best at each charge that the defect held. A relaxation stops, often at its first step in the second functional, once it is predicted to gain under 4 meV more in the first or 8 meV in the second, and that gain is counted. One that runs out of steps may have up to 50 meV left. The size correction (after Kumagai and Oba) uses a static permittivity of 24 to over 200 by axis, from our DFT code's perturbation theory with r²SCAN. That functional gives this crystal a direct gap of only 0.34 eV, so the permittivity is a rough one, from a coarse k-mesh that avoids the points of high symmetry. Of three sites it is on the one that is lowest at a charge of −3, by 0.03 and 0.03 eV in PBEsol. Its other charges were started only there, and on another site its levels may differ. Of the four sites that Sb has, only three were calculated.", "Aligned by the mean electrostatic potential, HSE06's valence-band top lies 0.12 eV below r²SCAN+rVV10's, and its conduction-band bottom 0.05 eV above r²SCAN+rVV10's, whose gap is 0.31 eV with the supercell's settings. These values leave out spin–orbit coupling, which narrows the ground state's gap by 0.14 eV. Unless it is said below, a deep level stays put while those edges move, so its depth changes by that edge's shift.", "The level (0/−1) is shallow: no deeper state of its hole was found by a search that began in PBEsol, and a hydrogen-like model with a calculated band mass of 0.14 free-electron masses binds it by under 0.01 eV. The level (−1/−2) is shallow: no deeper state of its hole was found by a search that began in PBEsol, and a hydrogen-like model with a calculated band mass of 0.14 free-electron masses binds it by under 0.01 eV. The level (−2/−3) is shallow: no deeper state of its hole was found by a search that began in PBEsol, and a hydrogen-like model with a calculated band mass of 0.14 free-electron masses binds it by under 0.01 eV. No positive state was found to be stable in the gap (though the crossing (+1/−3) lies only 0.11 eV inside the valence band).", "At a charge of −3, its 6 nearest Te (at first 2.99 to 3.19 Å away) move about 0.05 Å inwards.", "At a charge of +1 it or the atoms near it can rearrange, but the best such structure that was found misses being stable by 0.47 eV where it comes nearest: one Te atom nearby moves 2.7 Å, into the empty site, and then has 4 Te at 2.91 to 3.28 Å.", "With the Fermi level less than 0.26 eV below the conduction-band bottom its energy is below zero, so it would form until it had pushed the Fermi level back."]}, "run_times": {"this_property": ["Our DFT code, r²SCAN single point (40 atoms, 8 k-points): 31 s on 4 vCPUs (Intel Xeon).", "Our DFT code, r²SCAN single point (40 atoms, 36 k-points): 30 s on 16 vCPUs (AMD EPYC).", "Our DFT code, r²SCAN single point with band energies, 4 runs (40 atoms, 3×3×3 k-mesh): from 37 s (bands at 30 k-points) to 77 s (bands at 59 k-points) on 16 vCPUs (AMD EPYC), summing to 3.2 min.", "Our DFT code, r²SCAN single point with band energies (40 atoms, 18 k-points, bands at 4 k-points): 75 s on 4 vCPUs (Intel Xeon 6975P-C).", "Our DFT code, HSE06 single point with band energies (40 atoms, 4 k-points, bands at 5 k-points): 10 min on 32 vCPUs (AMD EPYC).", "Our DFT code, r²SCAN DFPT permittivity and Born charges with their ground state (40 atoms, 9 k-points): 3.4 min on one H100 GPU.", "Our DFT code, r²SCAN DFPT Γ-point phonons with their ground state (40 atoms, 9 k-points): 11 s on one H100 GPU.", "pydefect, finite-size charge corrections, 47 runs: 2 to 5 s each on 4 vCPUs (AMD EPYC), summing to 2.2 min.", "Its runs, timed or not, include those on the perfect crystal, and any on an element, but not those behind its hull of competing phases."]}}